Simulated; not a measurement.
{"formula": "Mn2Pt9In", "space_group": "P4/mmm", "property": "magnetocrystalline anisotropy and orbital moments", "method": {"name": "r²SCAN with spin–orbit coupling, in the projected form, by second variation, summed by tetrahedra", "program": "dft", "known_error": "On 20 ferromagnetic metals in our tests, given their measured structures and orders, it had the measured easy direction for 16 and the anisotropy constant within a factor of two for 10, but another order can reverse its sign. r²SCAN has no unique form for spins that can tilt. On 60 random magnets with small cells, in the DFT code but with smearing, older PAW data and coarser k-meshes, the spin–orbit part in its multicollinear form, which we trust less, differed from the projected form's by a median of 21%, and had the other sign for 6. In the projected form, second variation came within 10% of self-consistent runs for 56 of the 58 of those that had both."}, "notes": ["With so heavy an element, second variation can be a third off a self-consistent result.", "The anisotropy is for 0 K, and includes the dipolar energy. We haven't tested the orbital moments against measurements.", "An element's sites are numbered as they come in the structure.", "The remaining notes are on the crystal's structure and ground state.", "r²SCAN can give a metal moments that are too large, or that the real one lacks, and can choose the wrong order."], "caution": "Some of these results are doubtful; see the notes after them.", "structure": {"cell": {"a": 3.946, "c": 11.839}, "sites": [["Mn", "2g", 0, 0, 0.3359], ["Pt", "1c", 0.5, 0.5, 0], ["Pt", "2e", 0, 0.5, 0.5], ["Pt", "2h", 0.5, 0.5, 0.3365], ["Pt", "4i", 0, 0.5, 0.1741], ["In", "1a", 0, 0, 0]], "relaxed_in": "r²SCAN", "starting_structure": "a calculated one from the Alexandria database"}, "values": {"anisotropy_constant_MJ_per_m3": 0.15, "anisotropy_energy_meV_per_magnetic_atom": 0.086, "easy_axis": "c", "direction_is_clear_of_the_k_point_error": false, "spin_magnetisation_T": 0.58, "orbital_moments_μB": {"spins along c": {"Mn": 0.024, "Pt1": -0.009, "Pt2": 0.023, "Pt3": 0.021, "Pt4": 0.007}, "spins along a": {"Mn": 0.026, "Pt1": 0.002, "Pt2": 0.024, "Pt3": 0.013, "Pt4": 0.003}}}, "ground_state": {"method": "r²SCAN", "program": "dft", "energy_above_hull_meV_per_atom": 4, "magnetic_order": "ferromagnetic"}, "notes_on_the_results": {"notes": ["Spin–orbit coupling is added to the collinear state by second variation. In r²SCAN the spin moments within atomic spheres are Mn 4.07, Pt2 0.22, Pt3 0.19, Pt4 0.10 μB.", "The easy axis comes out as c. Spins at right angles to it, along a, cost 0.086 meV per magnetic atom more, so K = 0.150 MJ/m³, to within about 0.162 from the k-points and how they are summed. K is too near its error, so which direction is easier isn't settled.", "In meV per magnetic atom, the energy along a less that along c is made of +0.080 from spin–orbit coupling in second variation with smearing, +0.045 from removing the smearing and −0.039 from the dipolar fields between the atoms (without a sample's shape). Half the change in each element's spin–orbit energy is Mn +0.069, Pt −0.154, In −0.005. That splits what two elements cause together equally between them, and would add up to the first part if second order were exact. Here the shares add up to −0.090, which is far from it, so they are at best a rough guide to which element causes the anisotropy.", "Orbital moments are means over a site's atoms, projected on orthogonalised (Löwdin) atomic orbitals, in second variation, and positive where parallel to the atom's spin.", "The anisotropy field 2|K|/M would be 0.65 T and the hardness 0.75, but no field, magnetic hardness or energy product is given as a value, since K's sign isn't settled.", "The dipolar part is summed over the spin density of the run without spin–orbit coupling. It leaves out each atom's field on itself, taking an atom to be all the points that lie nearest to it.", "In its projected form, r²SCAN sees the spin density only along the direction that is being tested, so a tilt of the spins away from that direction has no exchange field.", "By the DFT code's own check, second variation's spin–orbit part may be off even in sign, through terms of higher order in the coupling or too coarse a k-mesh.", "The finest k-mesh has 5,400 points. The directions' energies are summed on it by tetrahedra, which have no smearing but converge more slowly with the k-mesh. The density, the spin and orbital moments and the elements' shares have a Gaussian smearing of 0.1 eV. The PAW data and the cutoff, of 627 eV, are the defaults of the DFT code."]}, "run_times": {"this_property": ["r²SCAN single point (12 atoms, 200 k-points, spin-polarised): 72 s on 4 vCPUs (Intel Xeon).", "NumPy and SciPy, dipolar sum over the spin density: 15 s on 4 vCPUs (Intel Xeon).", "r²SCAN single point with force-theorem magnetic anisotropy, continued from the converged state, 2 runs (12 atoms, 200 k-points, spin-polarised): 11 min (1,600-point k-mesh for the non-self-consistent bands) and 23 min (5,400-point k-mesh for the non-self-consistent bands) on 4 vCPUs (Intel Xeon).", "Together these used 2.4 vCPU-hours."]}}